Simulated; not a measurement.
{"step": "HCHO* → HCO* + H*", "face": "Ru(10-11)", "about": "Part of a network of reactions for the thermal atomic layer deposition of Ru on itself. The slab was cut from the crystal at rev-vdW-DF2's lattice (a = 2.711, c = 4.276 Å), and is 6.5 Å thick, with its lowest 50% of atoms held. In rev-vdW-DF2 its surface energy is 10% above that of the lowest face that was tried, (0001). In rev-vdW-DF2's tests of this slab with Cl, CO and an adatom, a finer k-mesh than the energies' moved an energy of adsorption by up to 0.02 eV (1.0%), a wider cell (where the site was the same) by 0.008 eV (0.4%), and more held layers by 0.09 eV (4.8%), where the percentages are of those energies' mean size.", "method": "Plane-wave PAW DFT in our DFT code. rev-vdW-DF2 made the structures and vibrations, from starts that learned potentials proposed, and r²SCAN+rVV10, optB88-vdW and RPBE are single points on those structures. optB88-vdW is close kin to rev-vdW-DF2, so their agreement shows little, and RPBE has no dispersion, so it binds large fragments too weakly. A star marks what is adsorbed. Each fragment is alone in its cell on a clean face, where a film that grows is crowded and rough. Energies are electronic, with no zero-point energy unless they say so. The slab is Ru56, with its lowest 28 atoms held, in a cell of 0.93 nm² by 22.5 Å, with a dipole correction. Its k-mesh is 2×2 shifted for structures and 3×3 for energies, which are extrapolated from a Gaussian smearing of 0.2 eV. Each energy had a search for lower electronic states. rev-vdW-DF2's also tested for a magnet, and the other methods have spin only where it found one. Wavenumbers are with the slab held still, so by the reduced mass the stretch of a bond to one of its atoms is too low, by up to about half where that atom is much the lighter. Reactants and products are each at their lowest found, and apart, from runs that aren't among those timed here. Free molecules and solids were relaxed in rev-vdW-DF2 too, in cells and meshes of their own, and each method has one cutoff for them and the slab. Atoms count as bonded within 1.22 times the sum of their covalent radii plus 0.1 Å, and hollows of different stacking aren't told apart.", "search": "The learned potential PET-MAD began 18 scans and 40 guesses with the bonds half made, and refined the lowest, which it also tried at 24 other places. Another learned potential climbed from 32 copies of the lowest tops. DFT tried 3 of the lowest paths, and a lower one may exist. Moves between sites and conformers are taken to be faster than the step. One calculator jumped between all these structures, which is the likely cause of any warning on its trajectory's energy.", "known_errors": ["Against 15 barriers of small molecules on Ru, Rh, Ir and NiAl, derived from measurements (three are those of functionals that match molecular beams, one of them RPBE), the mean absolute error was 0.41 eV (46% of the mean size) in rev-vdW-DF2, 0.50 (55%) in r²SCAN+rVV10, 0.35 (39%) in optB88-vdW and 0.16 (18%) in RPBE. On average rev-vdW-DF2 put the 7 from the gas 0.56 eV (77%) too low, the 5 splittings on the surface 0.29 eV (31%) too low and the 3 recombinations 0.28 eV (22%) too high. In rev-vdW-DF2, 29 differences between them of over 0.2 eV (0.87 on average) were 58% off, and 86% had the right sign. So rev-vdW-DF2 missed our pass mark (0.2 eV and 25%, with differences under 50% off and 85% right in sign). RPBE met it. Trends between faces are barely tested. No measured case had a halogen, a precursor or a large ligand, or was on Mo or a silicide.", "A random 162 steps were searched again on PET-MAD alone, about three times as hard and from another seed. In rev-vdW-DF2 its top was over 0.1 eV lower (about 14% of a typical barrier) in 24, and that much higher in 11. Only 10 of the lower ones were converged saddles that lead to the products, and those were at most 0.5 eV lower.", "As a test of the program alone, VASP made r²SCAN+rVV10 single points on the same structures for 1099 steps of smaller fragments without spin. Its barriers differed from our DFT code's by a mean 0.004 eV (0.6% of their mean size), and by at most 0.03."], "outcome": "The top is a saddle that was converged on DFT's forces, with a negative curvature along its mode. DFT relaxations from its two sides gave the structures before and after it. Those could stop at 0.05 eV/Å, so either may be a shelf and no true minimum.", "top_above_the_reactants_eV": {"rev-vdW-DF2": 0.12, "r²SCAN+rVV10": 0.11, "optB88-vdW": 0.15, "RPBE": 0.13, "range": "0.04 eV, 31% of their mean size (0.04 eV without RPBE)"}, "top_above_the_free_molecule_eV": {"rev-vdW-DF2": -1.83, "r²SCAN+rVV10": -2.13, "optB88-vdW": -1.7, "RPBE": -0.91, "range": "1.22 eV, 74% of their mean size (0.43 eV without RPBE)", "signs": "agree"}, "reaction_energy_eV": {"rev-vdW-DF2": -0.51, "r²SCAN+rVV10": -0.56, "optB88-vdW": -0.47, "RPBE": -0.48, "range": "0.09 eV, 18% of their mean size (0.09 eV without RPBE)", "signs": "agree"}, "rates": {"about": "By transition-state theory, at kT/h over the highest in free energy of the top and the two sides, with no tunnelling, diffusion or count of equivalent paths. Where two fragments meet, a constant is per site, and is to be multiplied by both coverages. The adsorbate's atoms vibrate harmonically on a rigid slab, with imaginary modes and those under 50 cm⁻¹ raised to that, which understates the entropy of what is loosely bound.", "°C": [200, 300, 400], "forward": {"rev-vdW-DF2_zero_point_change_to_the_top_eV": -0.09, "rev-vdW-DF2_prefactor_over_the_top_at_300_°C_per_s": "8.9e+12", "log10_rate_constant_per_s": {"rev-vdW-DF2": [12.6, 12.7, 12.8], "r²SCAN+rVV10": [12.7, 12.8, 12.9], "optB88-vdW": [12.3, 12.4, 12.6], "RPBE": [12.5, 12.6, 12.7], "range": [0.4, 0.4, 0.3], "range_without_RPBE": [0.4, 0.4, 0.3]}}, "backward": {"rev-vdW-DF2_zero_point_change_to_the_top_eV": 0.0, "rev-vdW-DF2_prefactor_over_the_top_at_300_°C_per_s": "9.2e+12", "log10_rate_constant_per_s": {"rev-vdW-DF2": [6.3, 7.5, 8.3], "r²SCAN+rVV10": [5.8, 7.1, 8.0], "optB88-vdW": [6.3, 7.5, 8.3], "RPBE": [6.4, 7.6, 8.4], "range": [0.6, 0.5, 0.4], "range_without_RPBE": [0.5, 0.4, 0.3]}}, "from_the_gas": {"about": "Of an ideal gas that is trapped at every collision, and then either leaves or takes this step, on 15 sites a nm².", "collisions_per_site_and_s_at_10_Pa": [15000.0, 13000.0, 12000.0], "log10_chance_per_collision": {"rev-vdW-DF2": [0.0, 0.0, 0.0], "r²SCAN+rVV10": [0.0, 0.0, 0.0], "optB88-vdW": [0.0, 0.0, 0.0], "RPBE": [0.0, 0.0, 0.0], "range": [0.0, 0.0, 0.0], "range_without_RPBE": [0.0, 0.0, 0.0]}}}, "in_rev-vdW-DF2": {"apart": {"HCHO*": "C to 2 Ru; H to 1 Ru; O to 2 Ru", "HCO*": "C to 2 Ru; O to 2 Ru", "H*": "H to 3 Ru"}, "along_the_path": {"before": {"eV_against_the_top_on_the_structures_mesh": -0.11, "parting_C1–H3_Å": 1.19, "bonded": "C to 2 Ru; H to 1 Ru; O to 2 Ru"}, "top": {"eV_against_the_top_on_the_structures_mesh": 0.0, "parting_C1–H3_Å": 1.53, "bonded": "C to 2 Ru; H to 1 Ru; O to 2 Ru"}, "after": {"eV_against_the_top_on_the_structures_mesh": -0.59, "parting_C1–H3_Å": 2.78, "bonded": "C to 2 Ru; H to 3 Ru; O to 2 Ru"}}, "at_the_top": {"bonds_to_the_slab_Å": {"C1–Ru(s)": [2.09, 2.16], "H3–Ru(s)": [1.68], "O4–Ru(s)": [2.11, 2.12]}, "own_bonds_Å": {"C1–H2": 1.11, "C1–O4": 1.39}, "bader_charge_e": -0.72, "bader_charges_e": {"C1": 0.24, "H2": 0.07, "H3": -0.05, "O4": -0.98}, "work_function_eV": {"clean": 5.2, "with_it": 4.98}, "d_band_centre_of_the_bonded_atoms_when_clean_eV": -1.38, "largest_move_of_a_slab_atom_Å": 0.09, "wavenumbers_cm-1": "759i 252 296 380 386 495 620 871 975 1186 1793 2890", "structure_Å": "C1 0.00 0.00 1.37; H2 -0.22 -0.42 2.37; H3 1.44 -0.52 1.44; O4 0.07 1.38 1.42; Ru(s) 1.26 -0.78 -0.21; Ru(s) -1.41 -0.83 0.06; Ru(s) 1.26 1.93 -0.26; Ru(s) -1.46 1.93 0.08"}}, "notes": ["No barrier was sought between the gas and its adsorbed state."], "run_times": ["a search for a fragment's poses with the learned potential PET-MAD (60 atoms): 80 s on 16 vCPUs (AMD EPYC).", "a search for a step's saddles with the learned potential PET-MAD (60 atoms): 222 s on 16 vCPUs (Intel Xeon).", "rev-vdW-DF2 search for a saddle and its ends in our DFT code, with the learned potential PET-MAD choosing the steps (60 atoms): 645 s on 16 vCPUs (Intel Xeon).", "rev-vdW-DF2 relaxation of a slab in our DFT code (56 atoms): 27 s on 16 vCPUs (AMD EPYC).", "rev-vdW-DF2 single point on a slab in our DFT code, with a search for lower electronic states, 3 runs (56 to 60 atoms): 19 to 676 s each on 16 vCPUs (AMD EPYC, Intel Xeon).", "r²SCAN+rVV10 single point on a slab in our DFT code, with a search for lower electronic states, 2 runs (56 to 60 atoms): 134 to 336 s each on 16 vCPUs (AMD EPYC, Intel Xeon).", "optB88-vdW single point on a slab in our DFT code, with a search for lower electronic states, 2 runs (56 to 60 atoms): 45 to 105 s each on 16 vCPUs (AMD EPYC, Intel Xeon).", "RPBE single point on a slab in our DFT code, with a search for lower electronic states, 2 runs (56 to 60 atoms): 65 to 91 s each on 16 vCPUs (Intel Xeon).", "searches for saddles and their ends with a learned potential, and not DFT (60 atoms): 16 s on one shared H100.", "rev-vdW-DF2 force constants of an adsorbate by finite differences in our DFT code (60 atoms): 1,180 s on 16 vCPUs (Intel Xeon)."]}